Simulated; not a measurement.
{"formula": "Ba4AgAu", "space_group": "P4/mmm", "property": "electric field gradients and quadrupole couplings", "method": {"name": "r²SCAN", "program": "dft", "known_error": "These runs use the DFT code's usual PAW data, as the ground state did."}, "notes": ["The gradients are for atoms at rest. Vzz is the tensor's principal value of largest size. A coupling is the size of eQVzz/h, for the isotope's tabulated quadrupole moment Q (Stone, IAEA, INDC(NDS)-0833, 2021).", "Spin–orbit coupling is left out, which can move the gradients at and beside Au. In our tests it moved some heavy elements' by next to nothing, and Bi's in Bi₂Se₃ by over half.", "The gradients are those of the magnetic state, whose order, uneven filling of the orbitals or slight distortion can give a site a gradient or an asymmetry that the structure's symmetry forbids. Where it makes a site's atoms differ, the largest is given. An NQR line leaves out the hyperfine field of that order, which would split it.", "The remaining notes are on the crystal's structure and ground state.", "r²SCAN can give a metal moments that are too large, or that the real one lacks, and can choose the wrong order."], "caution": "Some of these results are doubtful; see the notes after them.", "structure": {"cell": {"a": 5.687, "c": 8.009}, "sites": [["Ba", "4i", 0, 0.5, 0.2586], ["Ag", "1a", 0, 0, 0], ["Au", "1d", 0.5, 0.5, 0.5]], "relaxed_in": "r²SCAN", "starting_structure": "a calculated one from the Alexandria database"}, "values": {"sites": {"Ba": {"Vzz_1e21_V_per_m2": -2.01, "asymmetry": 0.51, "isotope": "137Ba", "quadrupole_coupling_size_MHz": 11.5, "highest_NQR_line_MHz": 5.98}, "Ag": {"Vzz_1e21_V_per_m2": -0.8, "asymmetry": 0.0}, "Au": {"Vzz_1e21_V_per_m2": 8.15, "asymmetry": 0.0, "Vzz_axis": "along c", "isotope": "197Au", "quadrupole_coupling_size_MHz": 108, "highest_NQR_line_MHz": 53.9}}}, "ground_state": {"method": "r²SCAN", "program": "dft", "energy_above_hull_meV_per_atom": 53, "magnetic_order": "ferromagnetic", "kind_of_order_is_decided_in_this_method": false}, "notes_on_the_results": {"notes": ["The gradient at Au is less sure than the known error says. Those of linear gold(I) were 11 to 38% too small, and those of square-planar gold(III) up to 1.9 mm/s off, most of all where the measured one is near zero.", "At Ba and Ag, a coarser mesh of k-points may change the gradient by up to a quarter, or by 0.04 × 10²¹ V/m² where it is small.", "The remaining notes are on the crystal's structure and ground state.", "The crystal's relaxation began in space group C2/m with 6 atoms in the primitive cell, and ended within 0.03 Å of the higher symmetry of space group P4/mmm.", "The magnetic order is undecided, since no order with opposed spins was tried."]}, "run_times": {"this_property": ["r²SCAN single point with electric field gradients (6 atoms, 1,536 k-points, spin-polarised): 6.7 min on 16 vCPUs (Intel Xeon).", "r²SCAN single point with electric field gradients on a coarser k-mesh as a check (6 atoms, 720 k-points, spin-polarised): 1.7 min on 16 vCPUs (Intel Xeon).", "Together these used 2.2 vCPU-hours."]}}